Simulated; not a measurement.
{"material": "amorphous Ge₄₀Se₃₉S₂₁", "nominal_atomic_percent": {"Ge": 40.0, "S": 21.0, "Se": 39.0}, "how_its_cells_were_made": "A learned potential (a NEP) cooled 6 melts of about 100 atoms (starting temperature 1200 K) at 0.7 K/ps, under 0.3 GPa, and another, PET-MAD, annealed them. VASP, in r²SCAN+rVV10 without spin, then relaxed each glass's atoms and volume at 0 K. The melts were cooled under a load, which was chosen to bring six trial glasses near their measured densities. So fast a quench leaves more disorder than a real glass has, and the composition may really crystallise or unmix.", "cell": "Number 4 of 6. One cell's values scatter about the glass's.", "atoms_in_the_cell": {"Ge": 40, "S": 21, "Se": 39}, "structure": {"method": "A learned potential's quench, last relaxed in r²SCAN+rVV10 by our DFT code.", "cubic_cell_side_angstrom": 13.814, "positions_angstrom": {"Ge": [[1.69, 10.32, 8.97], [4.91, 2.37, 12.34], [13.05, 3.35, 1.72], [2.3, 4.83, 5.01], [1.4, 0.4, 1.41], [0.46, 9.13, 1.6], [7.41, 7.44, 1.82], [8.49, 1.63, 1.83], [12.33, 11.47, 6.71], [0.34, 2.65, 12.2], [6.69, 6.1, 9.9], [9.64, 8.42, 12.81], [0.77, 1.66, 4.76], [13.5, 13.44, 9.43], [5.71, 5.82, 12.87], [6.66, 12.82, 2.35], [8.46, 7.82, 9.27], [3.88, 13.56, 4.13], [3.55, 10.29, 1.62], [6.44, 12.24, 6.2], [11.11, 4.07, 5.91], [12.04, 9.4, 4.65], [5.25, 3.35, 6.54], [4.56, 10.59, 5.87], [3.43, 6.85, 7.76], [8.39, 3.34, 8.42], [2.19, 1.3, 11.25], [6.41, 0.0, 8.1], [7.17, 13.47, 11.52], [9.13, 10.15, 6.59], [9.19, 12.27, 13.49], [1.65, 8.33, 11.93], [1.93, 6.12, 13.49], [12.5, 5.28, 12.37], [0.46, 11.43, 12.28], [10.55, 5.95, 8.78], [13.37, 2.34, 7.61], [4.43, 7.04, 4.58], [9.16, 4.24, 3.07], [4.82, 9.31, 3.64]], "S": [[8.73, 2.27, 3.99], [6.28, 3.99, 8.89], [13.58, 9.41, 13.16], [1.92, 13.63, 9.64], [6.03, 0.1, 4.67], [8.41, 11.76, 5.24], [13.46, 6.14, 0.35], [9.32, 7.01, 0.74], [6.39, 1.18, 1.48], [0.47, 3.97, 4.17], [12.39, 1.45, 9.77], [2.95, 1.68, 3.68], [6.0, 12.52, 9.91], [7.02, 1.87, 11.74], [9.16, 3.59, 0.94], [11.11, 5.05, 3.86], [13.65, 13.17, 7.18], [9.87, 3.98, 9.9], [11.73, 11.62, 4.55], [5.61, 7.53, 0.5], [4.27, 12.58, 2.11]], "Se": [[8.04, 9.17, 11.29], [8.58, 1.01, 8.02], [1.36, 10.99, 2.62], [9.54, 13.3, 11.39], [7.75, 5.25, 11.89], [13.57, 9.44, 6.5], [0.47, 4.72, 10.92], [3.49, 3.18, 10.6], [5.62, 6.52, 6.55], [2.12, 7.22, 5.48], [4.94, 3.96, 0.29], [2.75, 12.17, 5.64], [1.47, 2.92, 0.55], [3.95, 9.49, 7.95], [7.3, 9.42, 7.83], [2.65, 10.65, 11.57], [11.21, 7.04, 11.34], [11.85, 2.97, 12.92], [12.72, 4.93, 7.4], [10.42, 10.33, 0.25], [10.05, 8.32, 5.41], [9.94, 13.57, 1.56], [7.18, 9.46, 3.03], [11.46, 1.79, 6.09], [13.57, 13.32, 13.4], [13.13, 0.97, 2.76], [3.68, 0.41, 12.89], [4.5, 1.24, 7.7], [0.91, 8.07, 9.69], [8.92, 4.85, 6.62], [2.21, 7.56, 1.72], [7.43, 5.8, 3.54], [4.07, 4.95, 3.46], [4.52, 6.57, 10.93], [12.35, 8.22, 2.66], [10.51, 11.25, 8.18], [12.78, 11.39, 10.42], [2.85, 3.92, 7.11], [6.82, 11.94, 13.34]]}}, "density": {"method": "The volume that VASP's r²SCAN+rVV10 gave after the learned potential's quench.", "known_error": "It was about 4% under the measured density in 32 chalcogenide glasses and films.", "g_per_cm3": 4.19}, "thermal_conductivity": {"method": "Calculated by the harmonic theory of Allen and Feldman, in r²SCAN+rVV10 without spin, by our plane-wave PAW DFT code. That relaxed the cell's atoms again at its volume, to 0.003 eV/Å, and found its force constants by perturbation theory, at 300 eV and Γ. They were interpolated to 4×4×4 wavevectors, with the long-ranged forces of the Born charges. A mode's diffusivity sums its couplings to the others by the heat flux, and we gave that sum's delta function a Gaussian's standard deviation of 0.48 meV, which is four spacings of the lower half of the modes. The modes have Bose–Einstein statistics, and the structure is frozen at every temperature. Anharmonicity, the long free paths of sound waves, any electrons' heat and a film's interfaces are left out.", "known_error": "It usually reads low, and it failed its check on changes. For about 35 chalcogenide glasses and films at room temperature, it gave a median of about 0.75 of the measured value, and 0.6 to 1.15 for eight in ten. Most bulk selenides read about 0.7, as did Ge₂Sb₂Te₅, the best-measured film, while one laboratory's films and two Te-rich glasses mostly read high. It followed the changes among bulk Ge–Ga–Se glasses, but among like tellurides it did worse than assuming none. Other temperatures are unchecked, and many such glasses soften or crystallise below 600 K.", "at_300_k_w_per_m_k": 0.193, "along_x_y_and_z_at_300_k_w_per_m_k": [0.169, 0.208, 0.204], "by_temperature_w_per_m_k": {"100 K": 0.168, "150 K": 0.182, "200 K": 0.188, "250 K": 0.191, "300 K": 0.193, "400 K": 0.195, "500 K": 0.196, "600 K": 0.197}}, "dielectric_response": {"method": "Perturbation theory in r²SCAN+rVV10 by our DFT code, on one shifted k-point, with the ions' part from the harmonic modes at Γ. One soft mode can dominate that part in a cell.", "known_error": "These weren't checked against measurements, and defect levels in a quenched cell's gap can inflate them. In 99 chalcogenide cells the electronic constant was a median 6% above that of a method in VASP, and the static one 9%. In this cell, the program warned that the k-points may be too few for this response.", "electronic_dielectric_constant": 7.76, "static_dielectric_constant": 14.2, "mean_born_charges_e": {"Ge": 2.4, "S": -1.8, "Se": -1.49}}, "run_times": ["r²SCAN+rVV10 relaxation, perturbation theory with a field and Allen–Feldman sums in our DFT code (100 atoms): 810 s on 16 vCPUs (AMD EPYC)."]}